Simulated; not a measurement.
{"formula": "LuNbO4", "space_group": "C2/m", "property": "lattice thermal conductivity", "of": {"temperature_K": 300}, "method": {"name": "the phonons' Boltzmann equation with three-phonon, four-phonon and isotope scattering, and wave-like tunnelling between branches, on forces from r²SCAN", "program": "The DFT code, phono3py 4.13 and FourPhonon 1.3, with our own scripts for the force constants", "known_error": "In our test of r²SCAN near 300 K on 44 crystals that are bonded in three dimensions, it lay typically 13% above single crystals' measured values and 50% above polycrystals', and one in ten was off by a factor of 2. Our tests had no runs at half the displacements."}, "notes": ["The crystal is taken as perfectly ordered, and any mixing of its elements on one kind of site, as in a solid solution, would usually lower the conductivity, and greatly if their masses differ widely.", "The conductivity is a mean over directions, for the perfect lattice as it is at 0 K, whether or not that survives to this temperature.", "The force constants were fitted to the forces in 118 randomly displaced supercells, with Born charges found by perturbation theory with r²SCAN.", "The strongest bonds set the cubic forces' share, which says little of a loosely held atom.", "The carriers' medians are weighted by the heat that each mode carries, and that of the free path needn't be the product of the other two. These medians follow whichever modes still carry the heat, so more scattering can raise them.", "The carriers' speed along a direction is only its part that way, and the figures that name no direction are of the mean.", "Branches are counted from the lowest at each wavevector.", "The phonons' mesh has 910 wavevectors, and a listed mode's share of the heat is that of all its equivalent wavevectors together. The modes nearest Γ also stand for the longer waves that the mesh misses, so their shares, and those of the lowest frequencies, depend on the mesh.", "Tunnelling between branches is in the conductivity, and is left out of the shares of the heat and of the medians.", "Wavevectors q are in the reciprocal axes of the conventional cell.", "The remaining notes are on the crystal's structure and ground state.", "In a wide-gap oxide of Ti, V, Nb, Ta, Mo or W, the gap in r²SCAN is typically 0 to 15% below the measured edge of absorption, by our tests."], "caution": "Some of these results are doubtful; see the notes after them.", "structure": {"cell": {"a": 13.281, "b": 3.954, "c": 7.047, "beta": 106.57}, "sites": [["Lu", "4i", 0.1962, 0, 0.2915], ["Nb", "4i", 0.0987, 0, 0.7102], ["O", "4i", 0.0496, 0, 0.3675], ["O", "4i", 0.1332, 0, 0.9779], ["O", "4i", 0.243, 0, 0.6415], ["O", "4i", 0.3753, 0, 0.3069]], "relaxed_in": "r²SCAN", "starting_structure": "a calculated one from the Materials Project"}, "values": {"conductivity_W_per_m_K": 4.9, "conductivity_by_axis_W_per_m_K": {"a": 2.9, "b": 9.2, "c": 2.8}, "principal_conductivities_W_per_m_K": [2.8, 2.9, 9.2], "isotopically_pure_conductivity_W_per_m_K": 4.9, "conductivity_in_100_nm_grains_W_per_m_K": 4.1, "conductivity_by_axis_within_one_100_nm_grain_W_per_m_K": {"a": 2.2, "b": 7.7, "c": 2.2}, "frequency_below_which_heat_is_carried_in_100_nm_grains_cm-1": {"50%": 89, "90%": 398}, "percent_of_heat_by_the_lowest_three_branches_in_100_nm_grains": 50, "lattice_thermal_diffusivity_mm2_per_s": 2.3, "isochoric_heat_capacity_MJ_per_m3_K": 2.17, "heat_carriers": {"median_free_path_nm": 11, "median_speed_km_per_s": 2.8, "median_lifetime_ps": 3.4, "percent_of_heat_capacity_that_carries_half_the_heat": 3.2}, "heat_carriers_along_the_best_direction": {"median_speed_km_per_s": 2.4, "median_lifetime_ps": 2.2, "percent_of_heat_capacity_that_carries_half_the_heat": 3.1}, "heat_carriers_along_the_worst_direction": {"median_speed_km_per_s": 1.9, "median_lifetime_ps": 5.9, "percent_of_heat_capacity_that_carries_half_the_heat": 0.85}, "frequency_below_which_heat_is_carried_cm-1": {"50%": 75, "90%": 354}, "percent_of_heat_by_frequency_cm-1": {"0 to 100": 63, "100 to 200": 17, "200 to 300": 8, "300 to 400": 5, "400 to 500": 2, "500 to 600": 3, "over 600": 4}, "percent_of_heat_by_branch": {"1": 30, "2": 20, "3": 8, "4": 4, "5": 4, "6": 4, "7 to 36": 30}, "modes_that_carry_the_most_heat": [{"branch": 2, "at": "q = (0, 1/13, 0)", "equivalent_wavevectors": 2, "frequency_cm-1": 16, "speed_km_per_s": 2.7, "lifetime_ps": 130, "percent_of_heat": 2.5}, {"branch": 1, "at": "q = (1/5, 1/13, 0)", "equivalent_wavevectors": 4, "frequency_cm-1": 20, "speed_km_per_s": 3.5, "lifetime_ps": 38, "percent_of_heat": 1.9}, {"branch": 2, "at": "q = (1/5, 0, 0)", "equivalent_wavevectors": 2, "frequency_cm-1": 15, "speed_km_per_s": 4.1, "lifetime_ps": 59, "percent_of_heat": 1.8}, {"branch": 1, "at": "q = (0, 1/13, 0)", "equivalent_wavevectors": 2, "frequency_cm-1": 13, "speed_km_per_s": 2.2, "lifetime_ps": 140, "percent_of_heat": 1.7}, {"branch": 1, "at": "q = (0, 1/13, 1/7)", "equivalent_wavevectors": 4, "frequency_cm-1": 20, "speed_km_per_s": 2.5, "lifetime_ps": 60, "percent_of_heat": 1.6}, {"branch": 1, "at": "q = (1/5, 0, 0)", "equivalent_wavevectors": 2, "frequency_cm-1": 12, "speed_km_per_s": 2.3, "lifetime_ps": 140, "percent_of_heat": 1.4}, {"branch": 4, "at": "q = (1/5, 0, −1/7)", "equivalent_wavevectors": 2, "frequency_cm-1": 42, "speed_km_per_s": 5.6, "lifetime_ps": 12, "percent_of_heat": 1.0}, {"branch": 2, "at": "q = (0, 0, 1/7)", "equivalent_wavevectors": 2, "frequency_cm-1": 11, "speed_km_per_s": 1.7, "lifetime_ps": 110, "percent_of_heat": 0.9}], "heat_capacity_weighted_anharmonic_linewidth_percent_of_frequency": 3.3, "cubic_forces_at_classical_thermal_displacements_percent_of_harmonic": 14, "four_phonon_percent_of_heat_carrying_phonons_scattering": 14, "tunnelling_percent_of_conductivity": 8}, "ground_state": {"method": "r²SCAN", "program": "dft", "energy_above_hull_meV_per_atom": 85, "magnetic_order": "none"}, "notes_on_the_results": {"notes": ["Each supercell was also run at half its displacements. The harmonic constants were fitted to the combination of both sets of forces in which the quartic ones cancel.", "The direction of the lowest principal value lies 27° from c.", "The conductivity would be 26% higher without four-phonon scattering, and 14% lower in the relaxation-time approximation.", "Our own correction for the longest sound waves, which phono3py's mesh samples poorly, gives 7% of the conductivity.", "The grains' walls are taken to scatter every phonon. The conductivity in grains includes 0.40 W/(m K) of tunnelling, which was calculated again with the walls' scattering added to the modes' widths. The values by axis within one grain include tunnelling.", "Tunnelling isn't calculated again for the mean values without four-phonon scattering and with one isotope of each element, but is held at 0.39 W/(m K).", "By the fitted force constants, the lowest optical mode at Γ is 34 cm⁻¹, moving the atoms mostly along b, with 94% of its kinetic energy on Nb; and the lowest mode of the waves that double the cell, at q = (0, 0, 1/2), is 25 cm⁻¹, moving the atoms mostly along b, with 44% of its kinetic energy on Nb, 42% on Lu and 14% on O. Under 40 cm⁻¹ the fit can be off by tens of cm⁻¹, and can hide a weak instability. A mode can be low because its atoms are heavy, so these shares needn't show which atom is held most loosely.", "A separate calculation of its harmonic spectrum, by frozen waves, found no imaginary mode at its own wavevectors.", "The remaining notes are on the crystal's structure and ground state.", "The crystal lies 85 meV per atom above another structure of this formula, one from the Materials Project in space group C2/c."]}, "run_times": {"this_property": ["Drawing of randomly displaced supercells: 1 s on 4 vCPUs (AMD EPYC).", "r²SCAN single point, 82 runs: from 12 s (36 atoms, 4 k-points) to 29 s (60 atoms, 4 k-points) on 4 vCPUs (AMD EPYC), summing to 29 min.", "r²SCAN single point, 40 runs: from 8 s (48 atoms, 8 k-points) to 16 s (60 atoms, 2×2×2 k-mesh) on 16 vCPUs (AMD EPYC), summing to 7.5 min.", "r²SCAN DFPT permittivity and Born charges with their ground state (12 atoms, 72 k-points, further k-points of its own for the field's response): 17 s on 16 vCPUs (AMD EPYC).", "r²SCAN single point, 118 runs: from 8 s (36 atoms, 4 k-points) to 85 s (60 atoms, 2×2×2 k-mesh) on 4 vCPUs (Intel Xeon), summing to 76 min.", "phono3py and FourPhonon, phonon Boltzmann transport with three-phonon scattering and randomly sampled four-phonon processes, after a fit of force constants to given forces (12 atoms, 910 three-phonon q-points): 10 min on 16 vCPUs (AMD EPYC).", "Together these used 12 vCPU-hours."]}}